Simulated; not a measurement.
{"formula": "LaZn13", "space_group": "Fm-3c", "property": "relaxed structure and formation energy", "method": {"name": "r²SCAN", "program": "dft", "known_error": "On alloys and other crystals with few anions or none in our tests, it missed measured formation enthalpies by 0.05 eV per atom and volumes by 1.5% on average. Its competing phases and elements may have used one too. Put on one zero, their energies agreed within 0.13 meV per atom in nine of ten, but about one magnetic run in fifty ended in another state."}, "notes": ["A learned potential took the relaxation's first steps, and DFT finished it. No distortion of lower symmetry was looked for, except any that an order of spins or orbitals brings, so the crystal may be unstable against one.", "The hull is built from a list of measured and predicted phases of these elements, in the same method. Most of those were relaxed by a learned potential and then loosely by DFT, which in a few left the potential's cell as it was.", "The states at the Fermi level are averaged over about 0.1 eV.", "A label such as Zn1 counts that element's sites, in the structure's order.", "The formation energy is relative to double hcp La and hcp Zn.", "Our list of phases has no other structure of this formula, so none was compared."], "structure": {"cell": {"a": 12.05}, "sites": [["La", "8a", 0.25, 0.25, 0.25], ["Zn", "8b", 0, 0, 0], ["Zn", "96i", 0, 0.1206, 0.1785]], "relaxed_in": "r²SCAN", "before_relaxation": {"source": "a calculated one from the Materials Project", "space_group": "Fm-3c", "cell": {"a": 12.06}, "sites": [["La", "8a", 0.25, 0.25, 0.25], ["Zn", "8b", 0, 0, 0], ["Zn", "96i", 0, 0.1208, 0.1787]]}}, "values": {"formation_energy_eV_per_atom": -0.248, "energy_above_hull_meV_per_atom": 0, "cohesive_energy_eV_per_atom": 1.9, "band_gap_eV": 0.0, "states_at_fermi_level_per_eV_per_atom": 0.25, "unenhanced_sommerfeld_coefficient_mJ_per_K2_per_mol_of_atoms": 0.59, "density_g_per_cm3": 7.51, "volume_Å3_per_atom": 15.62, "magnetic_order": "none", "dimensions_of_bonding": 3, "is_polar": false, "nearest_neighbours_Å": {"Zn–Zn": 2.52, "La–Zn": 3.5}, "neighbours": {"La": "24 Zn at 3.50 Å", "Zn1": "12 Zn at 2.60 Å [icosahedron]", "Zn2": "10 Zn at 2.52 to 2.91 Å and 2 La at 3.50 Å"}, "lowest_mixture_of_other_formulas": [{"formula": "LaZn11", "space_group": "I4_1/amd", "share_of_atoms": 0.857, "formation_energy_eV_per_atom": -0.268, "structure_is_from": "the Materials Project"}, {"formula": "Zn", "share_of_atoms": 0.143}], "energy_above_that_mixture_meV_per_atom": -19}, "measured": ["The measured enthalpy of formation is −0.205 ± 0.023 eV per atom, at 298 K, by solution calorimetry in tin, taken here to be of the form with space group Fm-3c (quoted by Berche et al., The Open Thermodynamics Journal, 2009).", "A measured enthalpy of formation is usually for about 298 K, and from the elements in their standard states. It includes zero-point motion and the heat that the compound and its elements take up from 0 K, which a calculated formation energy leaves out.", "Measured: formation enthalpy -277 kJ/mol (give or take 0.023, at 298 K, by solution calorimetry in tin).", "Measured: formation enthalpy -277.2 kJ/mol (powder, 298 K, solution calorimetry in liquid tin).", "Measured: formation enthalpy -277 kJ/mol, or -0.205 eV per atom (give or take 0.023, at 298 K, by solution calorimetry in tin)."], "notes_on_the_results": {"notes": ["The relaxed crystal is itself among the listed phases, one from the Materials Project, and the Materials Project or the COD lists a sample in its space group.", "No lower state came from starting with parallel or opposed spins."]}, "run_times": {"relaxation_and_ground_state": ["r²SCAN single point, 6 runs (28 atoms): from 14 s (4×4×4 k-mesh, light settings) to 36 s (4×4×4 k-mesh, spin-polarised, light settings) on 4 vCPUs (AMD EPYC), summing to 2.4 min.", "r²SCAN single point, 2 runs: 11 s (28 atoms, 6×6×6 k-mesh) and 28 s (56 atoms, 32 k-points, spin-polarised, light settings) on 16 vCPUs (AMD EPYC).", "r²SCAN relaxation (28 atoms, 5×5×5 k-mesh, 5 steps): 12 s on 16 vCPUs (AMD EPYC).", "r²SCAN single point with band energies (28 atoms, 5×5×5 k-mesh, bands at 29 k-points): 14 s on 16 vCPUs (AMD EPYC).", "Together these used 27 vCPU-minutes."]}}